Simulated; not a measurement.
{"formula": "ZnGa3As4", "space_group": "I-42m", "property": "relaxed structure and formation energy", "method": {"name": "r²SCAN", "program": "dft", "known_error": "On compounds other than oxides and halides in our tests, it missed measured formation enthalpies by 0.06 eV per atom and volumes by 1.6% on average. Its competing phases and elements may have used any of our builds. Put on one zero, their energies agreed within 0.13 meV per atom in nine of ten, but about one magnetic run in fifty ended in another state."}, "notes": ["A learned potential took the relaxation's first steps, and DFT finished it. No distortion of lower symmetry was looked for, except any that an order of spins or orbitals brings, so the crystal may be unstable against one.", "The hull is built from a list of measured and predicted phases of these elements, in the same method. Most of those were relaxed by a learned potential and then loosely by DFT, which in a few left the potential's cell as it was.", "The states at the Fermi level are averaged over about 0.1 eV.", "A label such as Ga1 counts that element's sites, in the structure's order.", "Our list of phases has no other structure of this formula, so none was compared."], "values": {"formation_energy_eV_per_atom": -0.344, "energy_above_hull_meV_per_atom": 51, "cohesive_energy_eV_per_atom": 3.03, "band_gap_eV": 0.0, "states_at_fermi_level_per_eV_per_atom": 0.3, "unenhanced_sommerfeld_coefficient_mJ_per_K2_per_mol_of_atoms": 0.7, "density_g_per_cm3": 5.28, "volume_Å3_per_atom": 22.57, "magnetic_order": "none", "dimensions_of_bonding": 3, "is_polar": false, "nearest_neighbours_Å": {"Zn–As": 2.44, "Ga–As": 2.45}, "neighbours": {"Zn": "4 As at 2.44 Å [ZnAs₄ tetrahedron]", "Ga1": "4 As at 2.45 Å [GaAs₄ tetrahedron]", "Ga2": "4 As at 2.45 Å [GaAs₄ tetrahedron]", "As": "1 Zn at 2.44 Å and 3 Ga at 2.45 Å"}, "shortest_distances_of_other_pairs_Å": {"Zn–Ga": 4.0, "Ga–Ga": 4.0}, "lowest_mixture_of_other_formulas": [{"formula": "GaAs", "space_group": "F-43m", "share_of_atoms": 0.75, "formation_energy_eV_per_atom": -0.454, "structure_is_from": "the Materials Project"}, {"formula": "Zn3As2", "space_group": "I4_1/acd", "share_of_atoms": 0.156, "formation_energy_eV_per_atom": -0.221, "structure_is_from": "the Materials Project"}, {"formula": "ZnAs2", "space_group": "P2_1/c", "share_of_atoms": 0.094, "formation_energy_eV_per_atom": -0.223, "structure_is_from": "the Materials Project"}], "energy_above_that_mixture_meV_per_atom": 51}, "structure": {"cell": {"a": 5.651, "c": 11.31}, "sites": [["Zn", "2a", 0, 0, 0], ["Ga", "2b", 0, 0, 0.5], ["Ga", "4d", 0, 0.5, 0.25], ["As", "8i", 0.249, 0.249, 0.1242]], "relaxed_in": "r²SCAN", "before_relaxation": {"source": "a calculated one from the Alexandria database", "space_group": "I-42m", "cell": {"a": 5.714, "c": 11.519}, "sites": [["Zn", "2a", 0, 0, 0], ["Ga", "2b", 0, 0, 0.5], ["Ga", "4d", 0, 0.5, 0.25], ["As", "8i", 0.2487, 0.2487, 0.1243]]}}, "notes_on_the_results": {"notes": ["Through its 4 As, Zn shares corners with 12 Ga. Through its 4 As, each Ga shares corners with 4 Zn and 8 Ga (Ga–As–Ga 109°).", "The formation energy is relative to hcp Zn, α-Ga and black As (not its usual form).", "No moments survive from a start with parallel spins."]}, "run_times": {"relaxation_and_ground_state": ["The learned potential PET-MAD, first guess at the structure, which DFT may not use (8 atoms): 10 s on 4 vCPUs (AMD EPYC).", "r²SCAN single point, 4 runs (8 atoms): from 10 s (200 k-points, light settings) to 22 s (600 k-points) on 4 vCPUs (AMD EPYC), summing to 60 s.", "r²SCAN relaxation (8 atoms, 200 k-points, 5 steps): 15 s on 4 vCPUs (AMD EPYC).", "r²SCAN single point with band energies (8 atoms, 245 k-points, bands at 114 k-points): 26 s on 4 vCPUs (AMD EPYC).", "Together these used 7.4 vCPU-minutes."]}}